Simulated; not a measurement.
{"formula": "K2CeNpN4", "space_group": "P2/m", "property": "orbital make-up of the electronic states", "method": {"name": "r²SCAN, with Löwdin's projections of the states", "program": "our DFT code", "known_error": "In our tests on 61 crystals, our DFT code and VASP agreed within 0.05 eV on a centre and 1 point on a share nine times in ten, but another choice of orbitals often changes a share by 10 to 60% of itself, and typically moves a centre by 0.1 eV, or by 0.3 for an early metal's d and 0.7 for a metal's p."}, "notes": ["Our DFT code projects the states on free atoms' orbitals, made orthogonal by Löwdin's method, and our own script averages over energy, so counts and shares are approximate.", "A shell's centre is the mean energy of the middle 80% of its filled states, over all its element's atoms, and its marks are the means around their 10% and 90% points. Its count includes its share of the bonds, so a formally empty shell has one too.", "What a shell has below the lowest energy that is counted, as in the 2s bands of N, O and F, is left out, so its count can be short.", "Energies are from the valence-band top, and states are counted down to −12 eV, or −17 for K 3p. A shell may have gaps between its marks, so its centre is a mean and needn't be a level. Weight in a distant band can pull a mark far out, and the centre too.", "In reality the 5f states of Np are much changed by spin–orbit coupling and by correlation, which are left out, so their figures are only a rough guide.", "The shares of the highest filled and the lowest empty state are means over any states that are degenerate with them. Those within 0.3 eV can differ, since a flatter band nearby can outweigh that state.", "The rest of the states lies in shells that aren't named, such as most elements' outer s, or in no orbital, as between the atoms. Most metals' empty p shells aren't projected on, so their neighbours' counts and shares take in part of that weight.", "The d shells of Ce and Np are wide enough to take in part of the neighbours' states, so their weight in the filled states can be too high.", "These states are calculated without spin–orbit coupling, which would split Ce 4f.", "The remaining notes are on the crystal's structure and ground state.", "A partly filled 5f shell has several states in r²SCAN, and a calculation can end in one that is up to 0.1 eV per atom above the lowest, with another gap and another ranking of the magnetic orders.", "The ground state's moments on neptunium are the spins alone, without the orbital moments that spin–orbit coupling brings. The real moments on neptunium, and their order, may be quite different, or they may vanish.", "r²SCAN puts the filled 5f levels of neptunium too high and the empty ones too low, so the real gap may be much wider than r²SCAN's.", "With spin–orbit coupling a gap in r²SCAN is usually too narrow, so it needn't be nearer the real one than the gap without.", "r²SCAN can choose the wrong magnetic order, or give one to a crystal that really has none."], "structure": {"cell": {"a": 6.075, "b": 3.593, "c": 6.635, "beta": 107.26}, "sites": [["K", "1a", 0, 0, 0], ["K", "1e", 0.5, 0.5, 0], ["Ce", "1f", 0, 0.5, 0.5], ["Np", "1g", 0.5, 0, 0.5], ["N", "2m", 0.2562, 0, 0.6605], ["N", "2n", 0.2907, 0.5, 0.3359]], "relaxed_in": "r²SCAN", "starting_structure": "a calculated one from the Alexandria database"}, "values": {"filled_shells": {"K 3p": {"electrons_per_atom": 6.0, "centre_eV": -14.37, "lower_mark_eV": -14.9, "upper_mark_eV": -13.8}, "Ce 5d": {"electrons_per_atom": 1.7, "centre_eV": -2.49, "lower_mark_eV": -6.4, "upper_mark_eV": -1.2}, "Ce 4f": {"electrons_per_atom": 1.0, "centre_eV": -1.16, "lower_mark_eV": -2.5, "upper_mark_eV": -0.5}, "Np 6d": {"electrons_per_atom": 1.9, "centre_eV": -2.7, "lower_mark_eV": -4.4, "upper_mark_eV": -1.4}, "Np 5f": {"electrons_per_atom": 3.8, "centre_eV": -1.2, "lower_mark_eV": -2.5, "upper_mark_eV": -0.2}, "N 2p": {"electrons_per_atom": 3.8, "centre_eV": -1.96, "lower_mark_eV": -3.2, "upper_mark_eV": -0.8}}, "shares_within_0.3_eV_of_the_valence_band_top_percent": {"Np 5f": 79, "N 2p": 14, "Ce 4f": 3, "Ce 5d": 1, "the rest": 3}, "shares_within_0.3_eV_of_the_conduction_band_bottom_percent": {"Ce 4f": 69, "Np 5f": 25, "N 2p": 2, "Ce 5d": 1, "Np 6d": 1, "the rest": 2}, "shares_of_the_highest_filled_state_percent": {"Np 5f": 43, "N 2p": 41, "Ce 4f": 10, "the rest": 6}, "shares_of_the_lowest_empty_state_percent": {"Np 5f": 73, "Ce 4f": 11, "Ce 5d": 10, "N 2p": 4, "the rest": 3}}, "ground_state": {"method": "r²SCAN", "program": "our DFT code", "energy_above_hull_meV_per_atom": 0, "magnetic_order": "antiferromagnetic"}, "notes_on_the_results": {"notes": ["The highest energy at which K 3p holds most of the states is −13.81 eV, with no empty range between that and the next filled states."]}, "run_times": {"this_property": ["Our DFT code, r²SCAN single point with density of states (16 atoms, 80 k-points, 810-point k-mesh for the density of states, spin-polarised): 1.7 min on 16 vCPUs (Intel Xeon)."]}}